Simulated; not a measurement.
{"formula": "ScZrPt4Si2", "space_group": "Amm2", "property": "orbital make-up of the electronic states", "method": {"name": "r²SCAN, with Löwdin's projections of the states", "program": "our DFT code", "known_error": "In our tests on 61 crystals, our DFT code and VASP agreed within 0.05 eV on a centre and 1 point on a share nine times in ten, but another choice of orbitals often changes a share by 10 to 60% of itself, and typically moves a centre by 0.1 eV, or by 0.3 for an early metal's d and 0.7 for a metal's p."}, "notes": ["Our DFT code projects the states on free atoms' orbitals, made orthogonal by Löwdin's method, and our own script averages over energy, so counts and shares are approximate.", "A shell's centre is the mean energy of the middle 80% of its filled states, over all its element's atoms, and its marks are the means around their 10% and 90% points. Its count includes its share of the bonds, so a formally empty shell has one too.", "Energies are from the Fermi level, and states are counted down to −12 eV, or −17 for Sc 3d, Zr 4d and Si 3p. A shell may have gaps between its marks, so its centre is a mean and needn't be a level. Weight in a distant band can pull a mark far out, and the centre too.", "Densities of states are of both spins, and are converged to about 5%, except beside narrow peaks and in dips. Those at the Fermi level are averaged over about 0.1 eV, so beside a steep edge they take in its tail.", "The rest of the states lies in shells that aren't named, such as most elements' outer s, or in no orbital, as between the atoms. Most metals' empty p shells aren't projected on, so their neighbours' counts and shares take in part of that weight.", "The d shell of Sc is wide enough to take in part of the neighbours' states, so its weight in the filled states and at the Fermi level can be too high.", "These states are calculated without spin–orbit coupling, which would split Pt 5d."], "structure": {"cell": {"a": 6.913, "b": 3.818, "c": 9.692}, "sites": [["Sc", "2a", 0, 0, 0], ["Zr", "2b", 0.5, 0, 0.1098], ["Pt", "4c", 0.2021, 0, 0.6941], ["Pt", "4c", 0.2979, 0, 0.4145], ["Si", "2a", 0, 0, 0.2835], ["Si", "2b", 0.5, 0, 0.8261]], "relaxed_in": "r²SCAN", "starting_structure": "a calculated one from the Open Quantum Materials Database"}, "values": {"filled_shells": {"Sc 3d": {"electrons_per_atom": 1.9, "centre_eV": -2.74, "lower_mark_eV": -6.7, "upper_mark_eV": -0.6}, "Zr 4d": {"electrons_per_atom": 3.0, "centre_eV": -3.12, "lower_mark_eV": -7.0, "upper_mark_eV": -0.7}, "Pt 5d": {"electrons_per_atom": 8.9, "centre_eV": -4.28, "lower_mark_eV": -6.4, "upper_mark_eV": -2.0}, "Si 3p": {"electrons_per_atom": 3.0, "centre_eV": -4.86, "lower_mark_eV": -7.5, "upper_mark_eV": -1.0}}, "states_at_the_fermi_level_per_eV_per_atom": 0.29, "mean_states_per_eV_per_atom_in_ranges_from_the_fermi_level": {"−1.5 to 0 eV": 0.37, "−0.3 to 0 eV": 0.3, "0 to 0.3 eV": 0.34, "0 to 1.5 eV": 0.48}, "shares_at_the_fermi_level_percent": {"Pt 5d": 33, "Si 3p": 22, "Zr 4d": 19, "Sc 3d": 14, "the rest": 12}, "states_at_the_fermi_level_per_eV_per_atom_of_its_element": {"Sc 3d": 0.32, "Zr 4d": 0.43, "Pt 5d": 0.19, "Si 3p": 0.25}}, "ground_state": {"method": "r²SCAN", "program": "our DFT code", "energy_above_hull_meV_per_atom": 0, "magnetic_order": "none"}, "notes_on_the_results": {"notes": ["Within 1.5 eV of the Fermi level the density of states, per eV and atom and averaged over about 0.1 eV, is highest (0.62) at +0.95 eV. Within 1.5 eV of the Fermi level it is lowest (0.26) at −0.40 eV."]}, "run_times": {"this_property": ["Our DFT code, r²SCAN single point with density of states (8 atoms, 500 k-points, 3,610-point k-mesh for the density of states): 49 s on 16 vCPUs (AMD EPYC)."]}}